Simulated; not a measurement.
{"formula": "Pu3I3Cl5", "space_group": "Amm2", "property": "relaxed structure and formation energy", "method": {"name": "r²SCAN+rVV10", "program": "dft", "known_error": "On compounds of Pa to Cm in our tests, with or without rVV10, it missed over 50 measured formation enthalpies by 0.07 to 0.08 eV per atom and 147 volumes by 2.2% on average. Its competing phases and elements may have used any of our builds. Put on one zero, their energies agreed within 0.13 meV per atom in nine of ten, but about one magnetic run in fifty ended in another state."}, "notes": ["A learned potential took the relaxation's first steps, and DFT finished it. No distortion of lower symmetry was looked for, except any that an order of spins or orbitals brings, so the crystal may be unstable against one.", "The values with spin–orbit coupling rest on a further run, with no atom moved and the spins started along c. All the others leave it out. With Pa to Cm we haven't tested the coupling's effect on the formation energy against measurement, and it can differ much between functionals and between programs.", "The hull is built from a list of measured and predicted phases of these elements, in the same method. Most of those were relaxed by a learned potential and then loosely by DFT, which in a few left the potential's cell as it was.", "In our tests the cohesive energies of Th to Cm missed by up to 1 eV per atom.", "The density takes Pu's mass number as 244.", "The states at the Fermi level are averaged over about 0.1 eV.", "A label such as Pu1 counts that element's sites, in the structure's order.", "The formation energy is relative to distorted δ-Pu (not its usual form, antiferromagnetic in r²SCAN+rVV10, unlike the real metal), solid I₂ and Cl₂ molecules.", "Our list of phases has no other structure of this formula, so none was compared.", "The moments on plutonium are the spins alone, without the orbital moment, which opposes the spin and is usually as large or larger. The real moments on plutonium, and their order, may be quite different, and in many such metals they vanish. With five 5f electrons plutonium's real moment is about 1 μB at most, and with six it is zero, so a larger spin here doesn't mean a larger real moment.", "Plutonium has no stable isotope, so this crystal is radioactive.", "DFT can miss strong correlation in the 5f bands of plutonium, so the real states at the Fermi level may be quite different.", "Without a U, r²SCAN+rVV10 can turn an insulating oxide or halide with moments into a metal.", "r²SCAN+rVV10 can give a metal moments that are too large, or that the real one lacks, and can choose the wrong order."], "caution": "Some of these results are doubtful; see the notes after them.", "values": {"formation_energy_eV_per_atom": -2.023, "energy_above_hull_meV_per_atom": 85, "cohesive_energy_eV_per_atom": 4.03, "band_gap_eV": 0.0, "states_at_fermi_level_per_eV_per_atom": 0.9, "unenhanced_sommerfeld_coefficient_mJ_per_K2_per_mol_of_atoms": 2.12, "density_g_per_cm3": 5.26, "volume_Å3_per_atom": 37.03, "magnetic_order": "ferrimagnetic", "kind_of_order_is_decided_in_this_method": true, "net_moment_μB_per_formula_unit": 5.36, "formation_energy_with_spin_orbit_eV_per_atom": -1.969, "band_gap_with_spin_orbit_eV": 0.0, "states_at_fermi_level_with_spin_orbit_per_eV_per_atom": 0.93, "dimensions_of_bonding": 3, "is_polar": true, "nearest_neighbours_Å": {"Pu–Cl": 2.76, "Pu–I": 3.09}, "neighbours": {"Pu1": "4 Cl (2 at 2.76 and 2 at 2.77 Å) and 2 I at 3.10 Å [PuCl₄I₂ octahedron, angles 74 to 112°]", "Pu2": "5 Cl at 2.77 to 3.04 Å and 2 I at 3.09 Å [PuCl₅I₂ pentagonal bipyramid]", "I1 and I2": "2 Pu at 3.09 to 3.10 Å (169 to 175° apart)", "Cl1": "2 Pu at 2.77 Å (171° apart)", "Cl2": "3 Pu (1 at 2.76, 1 at 2.85 and 1 at 3.04 Å)", "Cl3": "3 Pu (1 at 2.77, 1 at 2.86 and 1 at 2.87 Å)"}, "lowest_mixture_of_other_formulas": [{"formula": "Pu2Cl5", "space_group": "C2/c", "share_of_atoms": 0.636, "formation_energy_eV_per_atom": -2.505, "structure_is_from": "OQMD"}, {"formula": "PuI3", "space_group": "Cmcm", "share_of_atoms": 0.364, "formation_energy_eV_per_atom": -1.414, "structure_is_from": "the Materials Project"}], "energy_above_that_mixture_meV_per_atom": 85}, "structure": {"cell": {"a": 6.174, "b": 14.787, "c": 8.925}, "sites": [["Pu", "2a", 0, 0, 0], ["Pu", "4d", 0, 0.1865, 0.4897], ["I", "2b", 0.5, 0, 0.034], ["I", "4e", 0.5, 0.1955, 0.4839], ["Cl", "2a", 0, 0, 0.4652], ["Cl", "4d", 0, 0.1428, 0.8003], ["Cl", "4d", 0, 0.1548, 0.1741]], "relaxed_in": "r²SCAN+rVV10", "before_relaxation": {"source": "a calculated one from the Alexandria database", "space_group": "P-62m", "cell": {"a": 8.769, "c": 6.186}, "sites": [["Pu", "3f", 0.358, 0, 0], ["I", "3g", 0.375, 0, 0.5], ["Cl", "2c", "1/3", "2/3", 0], ["Cl", "3f", 0.744, 0, 0]]}}, "notes_on_the_results": {"notes": ["The crystal's relaxation moved far from the starting structure.", "The crystal's relaxation began in space group P-62m with 11 atoms in the primitive cell, and didn't keep that symmetry.", "Through its 2 I and 4 Cl, Pu1 shares edges with 2 Pu, and corners with 6 Pu (Pu–Cl/I–Pu 134 to 169°). Through its 2 I and 5 Cl, Pu2 shares edges with 3 Pu, and corners with 5 Pu.", "A partly filled 5f shell has several states in r²SCAN, and a calculation can end in one that is up to 0.1 eV per atom above the lowest, with another gap and another ranking of the magnetic orders. In our tests, r²SCAN's volumes for metals with moments on plutonium ran from 6% too small to 10% too large. An order of the 5f electrons can distort a crystal far more here than it really does: in our tests it strained a cubic one by 3.5%. In our tests, r²SCAN put plutonium's dihalides, Pu₂Cl₅ and Pu₂Br₅ 50 to 150 meV per atom below mixtures of the metal and the trihalide. That is doubtful, since a study of the phase diagram of Pu and PuCl₃ found no lower chloride (Los Alamos report LADC-5728)."]}, "run_times": {"relaxation_and_ground_state": ["The learned potential PET-OMat, first guess at the structure, which DFT may not use (11 atoms): 15 s on 4 vCPUs (Intel Xeon).", "r²SCAN+rVV10 single point, 3 runs (11 atoms, spin-polarised): from 82 s (96 k-points, light settings) to 2.9 min (36 k-points) on 4 vCPUs (Intel Xeon), summing to 5.8 min.", "r²SCAN+rVV10 single point, 8 runs (spin-polarised, light settings): from 33 s (22 atoms, 48 k-points) to 2.6 min (11 atoms, 96 k-points) on 16 vCPUs, summing to 13 min.", "r²SCAN+rVV10 single point, 2 runs (spin-polarised): 27 min (22 atoms, 144 k-points) and 65 min (44 atoms, 32 k-points, light settings) on 32 vCPUs.", "r²SCAN+rVV10 relaxation, 5 runs (11 atoms, spin-polarised): from 3.5 min (288 k-points, 2 steps) to 42 min (288 k-points, 12 steps) on 16 vCPUs (Intel Xeon), summing to 1.8 h.", "r²SCAN+rVV10 single point, with its SCF unconverged, 2 runs (spin-polarised): 13 min (44 atoms, 32 k-points, light settings) and 29 min (22 atoms, 144 k-points) on 16 vCPUs (Intel Xeon).", "r²SCAN+rVV10 relaxation, with its SCF unconverged (22 atoms, 60 k-points, spin-polarised): 12 min on 16 vCPUs (Intel Xeon).", "r²SCAN+rVV10 relaxation, unfinished (22 atoms, 60 k-points, spin-polarised): 5.0 h on 32 vCPUs (Intel Xeon).", "r²SCAN+rVV10 single point with band energies, 4 runs (11 atoms, 288 k-points, spin-polarised): from 6.5 min (bands at 32 k-points) to 13 min (bands at 121 k-points) on 16 vCPUs (Intel Xeon), summing to 36 min.", "r²SCAN+rVV10 single point with density of states (11 atoms, 60 k-points, 480-point k-mesh for the density of states, spin-polarised): 3.8 min on 16 vCPUs (Intel Xeon).", "r²SCAN+rVV10+SOC single point with density of states (11 atoms, 60 k-points, 480-point k-mesh for the density of states): 32 min on 16 vCPUs (Intel Xeon).", "Together these used 275 vCPU-hours."]}}